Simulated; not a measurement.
{"series": "Ions by the loss of Cl from BH₃₋ₙClₙ, in the gas", "what_changes": "the number of H ligands that Cl replaces, n", "about": "These values are gathered from the members' own records, and the series may have further members that aren't given here. A pair of members is compared in the methods that have both. The methods disagree on it if two put it in opposite orders, each by more than any stated margin, and it's otherwise too close to tell if one is within that margin. Signs are counted likewise. A percentage is null where the mean size is within the margin. Agreement between methods doesn't show that they're right.", "quantities": [{"quantity": "the threshold at 0 K of dissociative attachment, with the electron on what is lost, in eV", "methods_and_checks": ["A threshold is the least energy that an electron has to bring for the parts at rest, with no barrier or resonance calculated, and a negative one means that the step gives out energy. Single points in PySCF, in a triple-zeta basis with diffuse functions (quadruple zeta for CCSD(T)), on ωB97X-D3(BJ) structures, with a shared spin–orbit shift and, unless the value is vertical, zero-point energy. A member may never have been made. Each ion has the lowest form that any start reached. Other isomers weren't searched for, and may lie lower. Thresholds of attachment aren't checked against measurements."], "members": [{"member": "e⁻ + BHCl2 → BHCl + Cl⁻", "ωB97M-V": 1.71, "PBE0-D3(BJ)": 1.65, "r²SCAN-D4": 1.53, "B2GP-PLYP-D3(BJ)": 1.63, "CCSD(T)": 1.65}, {"member": "e⁻ + BCl3 → BCl2 + Cl⁻", "ωB97M-V": 1.58, "PBE0-D3(BJ)": 1.49, "r²SCAN-D4": 1.37, "B2GP-PLYP-D3(BJ)": 1.5, "CCSD(T)": 1.52}], "agreement": {"margin": 0.05, "all methods": {"on_each_member's_sign": {"agree": 2, "disagree": 0}, "on_each_pair's_order": {"agree": 1, "disagree": 0}}, "PBE0-D3(BJ) against ωB97M-V": {"on_each_member's_sign": {"agree": 2, "disagree": 0}, "on_each_pair's_order": {"agree": 1, "disagree": 0}, "mean_difference": -0.075, "mean_absolute_difference_as_percent_of_the_mean_size": 4.6, "mean_absolute_difference_in_changes_between_members_as_percent_of_their_mean_size": 23.1}, "r²SCAN-D4 against ωB97M-V": {"on_each_member's_sign": {"agree": 2, "disagree": 0}, "on_each_pair's_order": {"agree": 1, "disagree": 0}, "mean_difference": -0.195, "mean_absolute_difference_as_percent_of_the_mean_size": 11.9, "mean_absolute_difference_in_changes_between_members_as_percent_of_their_mean_size": 23.1}, "B2GP-PLYP-D3(BJ) against ωB97M-V": {"on_each_member's_sign": {"agree": 2, "disagree": 0}, "on_each_pair's_order": {"agree": 1, "disagree": 0}, "mean_difference": -0.08, "mean_absolute_difference_as_percent_of_the_mean_size": 4.9, "mean_absolute_difference_in_changes_between_members_as_percent_of_their_mean_size": 0.0}, "CCSD(T) against ωB97M-V": {"on_each_member's_sign": {"agree": 2, "disagree": 0}, "on_each_pair's_order": {"agree": 1, "disagree": 0}, "mean_difference": -0.06, "mean_absolute_difference_as_percent_of_the_mean_size": 3.6, "mean_absolute_difference_in_changes_between_members_as_percent_of_their_mean_size": 0.0}}}, {"quantity": "the threshold at 0 K of dissociative ionisation, in eV", "methods_and_checks": ["A threshold is the least energy that an electron has to bring for the parts at rest, with no barrier or resonance calculated, and a negative one means that the step gives out energy. Single points in PySCF, in a triple-zeta basis with diffuse functions (quadruple zeta for CCSD(T)), on ωB97X-D3(BJ) structures, with a shared spin–orbit shift and, unless the value is vertical, zero-point energy. A member may never have been made. Each ion has the lowest form that any start reached. Other isomers weren't searched for, and may lie lower. The check that follows covers only the members that are marked as within it. On 16 measured thresholds of dissociative ionisation (of halomethanes, three hydrides and three carbonyls), ωB97M-V is off by a mean of 0.25 eV (2.1%), which passes the limit of 3% that was set beforehand, as do its trends."], "members": [{"member": "e⁻ + BHCl2 → BHCl⁺ + Cl + 2 e⁻", "ωB97M-V": 12.73, "PBE0-D3(BJ)": 12.87, "r²SCAN-D4": 12.87, "B2GP-PLYP-D3(BJ)": 12.67, "CCSD(T)": 12.72}, {"member": "e⁻ + BCl3 → BCl2⁺ + Cl + 2 e⁻", "ωB97M-V": 12.37, "PBE0-D3(BJ)": 12.46, "r²SCAN-D4": 12.42, "B2GP-PLYP-D3(BJ)": 12.31, "CCSD(T)": 12.39}], "agreement": {"margin": 0.05, "all methods": {"on_each_member's_sign": {"agree": 2, "disagree": 0}, "on_each_pair's_order": {"agree": 1, "disagree": 0}}, "PBE0-D3(BJ) against ωB97M-V": {"on_each_member's_sign": {"agree": 2, "disagree": 0}, "on_each_pair's_order": {"agree": 1, "disagree": 0}, "mean_difference": 0.115, "mean_absolute_difference_as_percent_of_the_mean_size": 0.9, "mean_absolute_difference_in_changes_between_members_as_percent_of_their_mean_size": 13.9}, "r²SCAN-D4 against ωB97M-V": {"on_each_member's_sign": {"agree": 2, "disagree": 0}, "on_each_pair's_order": {"agree": 1, "disagree": 0}, "mean_difference": 0.095, "mean_absolute_difference_as_percent_of_the_mean_size": 0.8, "mean_absolute_difference_in_changes_between_members_as_percent_of_their_mean_size": 25.0}, "B2GP-PLYP-D3(BJ) against ωB97M-V": {"on_each_member's_sign": {"agree": 2, "disagree": 0}, "on_each_pair's_order": {"agree": 1, "disagree": 0}, "mean_difference": -0.06, "mean_absolute_difference_as_percent_of_the_mean_size": 0.5, "mean_absolute_difference_in_changes_between_members_as_percent_of_their_mean_size": 0.0}, "CCSD(T) against ωB97M-V": {"on_each_member's_sign": {"agree": 2, "disagree": 0}, "on_each_pair's_order": {"agree": 1, "disagree": 0}, "mean_difference": 0.005, "mean_absolute_difference_as_percent_of_the_mean_size": 0.1, "mean_absolute_difference_in_changes_between_members_as_percent_of_their_mean_size": 8.3}}}, {"quantity": "the threshold at 0 K of dissociative attachment, with the electron on what remains, in eV", "methods_and_checks": ["A threshold is the least energy that an electron has to bring for the parts at rest, with no barrier or resonance calculated, and a negative one means that the step gives out energy. Single points in PySCF, in a triple-zeta basis with diffuse functions (quadruple zeta for CCSD(T)), on ωB97X-D3(BJ) structures, with a shared spin–orbit shift and, unless the value is vertical, zero-point energy. A member may never have been made. Each ion has the lowest form that any start reached. Other isomers weren't searched for, and may lie lower. Thresholds of attachment aren't checked against measurements."], "members": [{"member": "e⁻ + BHCl2 → BHCl⁻ + Cl", "ωB97M-V": 4.56, "PBE0-D3(BJ)": 4.65, "r²SCAN-D4": 4.67, "B2GP-PLYP-D3(BJ)": 4.61, "CCSD(T)": 4.46}, {"member": "e⁻ + BCl3 → BCl2⁻ + Cl", "ωB97M-V": 3.74, "PBE0-D3(BJ)": 3.85, "r²SCAN-D4": 3.85, "B2GP-PLYP-D3(BJ)": 3.78, "CCSD(T)": 3.61}], "agreement": {"margin": 0.05, "all methods": {"on_each_member's_sign": {"agree": 2, "disagree": 0}, "on_each_pair's_order": {"agree": 1, "disagree": 0}}, "PBE0-D3(BJ) against ωB97M-V": {"on_each_member's_sign": {"agree": 2, "disagree": 0}, "on_each_pair's_order": {"agree": 1, "disagree": 0}, "mean_difference": 0.1, "mean_absolute_difference_as_percent_of_the_mean_size": 2.4, "mean_absolute_difference_in_changes_between_members_as_percent_of_their_mean_size": 2.4}, "r²SCAN-D4 against ωB97M-V": {"on_each_member's_sign": {"agree": 2, "disagree": 0}, "on_each_pair's_order": {"agree": 1, "disagree": 0}, "mean_difference": 0.11, "mean_absolute_difference_as_percent_of_the_mean_size": 2.7, "mean_absolute_difference_in_changes_between_members_as_percent_of_their_mean_size": 0.0}, "B2GP-PLYP-D3(BJ) against ωB97M-V": {"on_each_member's_sign": {"agree": 2, "disagree": 0}, "on_each_pair's_order": {"agree": 1, "disagree": 0}, "mean_difference": 0.045, "mean_absolute_difference_as_percent_of_the_mean_size": 1.1, "mean_absolute_difference_in_changes_between_members_as_percent_of_their_mean_size": 1.2}, "CCSD(T) against ωB97M-V": {"on_each_member's_sign": {"agree": 2, "disagree": 0}, "on_each_pair's_order": {"agree": 1, "disagree": 0}, "mean_difference": -0.115, "mean_absolute_difference_as_percent_of_the_mean_size": 2.8, "mean_absolute_difference_in_changes_between_members_as_percent_of_their_mean_size": 3.7}}}]}